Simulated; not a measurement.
{"formula": "MoPd3", "space_group": "R-3m", "property": "Bader charges", "method": {"name": "r²SCAN, with Bader's analysis of the density", "program": "our DFT code", "known_error": "In our tests on over 100 crystals, our DFT code's and VASP's mean charges of an element differed by 0.01 e in the median, and by about 0.3 e at most, in perchlorates, where our DFT code's match a calculation with all the electrons."}, "notes": ["Sites are numbered by element in the order of the structure's list, and are given only where an element's atoms differ by 0.05 e or more.", "A Bader charge is not an oxidation state: in a salt it's usually smaller, and in an alloy it also counts how the atoms share the space.", "Our own script averages the atoms' charges, and gives any maximum of the density on a bond between two like atoms of a non-metal or metalloid to those atoms.", "Electrons between the atoms, as in an electride, count as an atom's unless the density has a maximum there."], "structure": {"cell": {"a": 2.765, "c": 27.141}, "sites": [["Mo", "3a", 0, 0, 0], ["Pd", "3b", 0, 0, 0.5], ["Pd", "6c", 0, 0, 0.252]], "relaxed_in": "r²SCAN", "starting_structure": "a calculated one from the Materials Project"}, "values": {"mean_charges_e": {"Mo": 0.58, "Pd": -0.19}, "charges_of_unlike_sites_e": {"Pd1": -0.1, "Pd2": -0.24}, "mean_basin_volumes_Å3": {"Mo": 14.0, "Pd": 15.3}}, "ground_state": {"method": "r²SCAN", "program": "our DFT code", "energy_above_hull_meV_per_atom": 54, "magnetic_order": "none"}, "notes_on_the_results": {"notes": ["The remaining notes are on the crystal's structure and ground state.", "Another structure of this formula, one built by analogy with a form of MoNi₃, in space group Pmmn, lies 14 meV per atom below the crystal."]}, "run_times": {"this_property": ["Our DFT code, r²SCAN single point with Bader charges (4 atoms, 3,456 k-points): 21 s on 4 vCPUs (AMD EPYC)."]}}